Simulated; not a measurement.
{"formula": "Cs2KMg2H7", "space_group": "I4/mmm", "property": "relaxed structure and formation energy", "method": {"name": "r²SCAN", "program": "dft", "known_error": "On compounds other than oxides and halides in our tests, it missed measured formation enthalpies by 0.06 eV per atom and volumes by 1.6% on average. Its competing phases and elements may have used any of our builds. Put on one zero, their energies agreed within 0.13 meV per atom in nine of ten, but about one magnetic run in fifty ended in another state."}, "notes": ["A learned potential took the relaxation's first steps, and DFT finished it. No distortion of lower symmetry was looked for, except any that an order of spins or orbitals brings, so the crystal may be unstable against one.", "The hull is built from a list of measured and predicted phases of these elements, in the same method. Most of those were relaxed by a learned potential and then loosely by DFT, which in a few left the potential's cell as it was.", "The formation energy leaves out zero-point energy, which matters with so much hydrogen.", "A label such as H1 counts that element's sites, in the structure's order.", "The formation energy is relative to bcc Cs, bcc K, hcp Mg and H₂ molecules.", "Our list of phases has no other structure of this formula, so none was compared.", "The gap in r²SCAN is typically 20 to 30% too narrow, by our tests."], "values": {"formation_energy_eV_per_atom": -0.332, "energy_above_hull_meV_per_atom": 15, "cohesive_energy_eV_per_atom": 2.16, "band_gap_eV": 3.77, "gap_is_direct": true, "least_direct_gap_eV": 3.77, "density_g_per_cm3": 3.02, "volume_Å3_per_atom": 16.54, "magnetic_order": "none", "dimensions_of_bonding": 3, "is_polar": false, "nearest_neighbours_Å": {"Mg–H": 1.94, "K–H": 2.85, "Cs–H": 2.96}, "neighbours": {"Cs": "9 H (4 at 2.96, 4 at 3.05 and 1 at 3.35 Å)", "K": "12 H (8 at 2.85 and 4 at 2.95 Å) [KH₁₂ cuboctahedron]", "Mg": "6 H (1 at 1.94, 1 at 1.95 and 4 at 2.08 Å) [MgH₆ octahedron]", "H1": "2 Mg at 1.95 Å (180° apart) and 4 K at 2.95 Å", "H2": "1 Mg at 1.94 Å and 5 Cs (4 at 2.96 and 1 at 3.35 Å)", "H3": "2 Mg at 2.08 Å (180° apart), 2 K at 2.85 Å and 2 Cs at 3.05 Å"}, "shortest_distances_of_other_pairs_Å": {"K–Mg": 3.53, "Cs–Mg": 3.69, "Mg–Mg": 3.9}, "lowest_mixture_of_other_formulas": [{"formula": "Cs4Mg3H10", "space_group": "Cmce", "share_of_atoms": 0.708, "formation_energy_eV_per_atom": -0.346, "structure_is_from": "the Materials Project"}, {"formula": "K2MgH4", "space_group": "I4/mmm", "share_of_atoms": 0.292, "formation_energy_eV_per_atom": -0.352, "structure_is_from": "the Materials Project"}], "energy_above_that_mixture_meV_per_atom": 15}, "structure": {"cell": {"a": 4.169, "c": 22.845}, "sites": [["Cs", "4e", 0, 0, 0.1828], ["K", "2a", 0, 0, 0], ["Mg", "4e", 0, 0, 0.4147], ["H", "2b", 0, 0, 0.5], ["H", "4e", 0, 0, 0.3296], ["H", "8g", 0, 0.5, 0.0853]], "relaxed_in": "r²SCAN", "before_relaxation": {"source": "a calculated one from the Alexandria database", "space_group": "I4/mmm", "cell": {"a": 4.173, "c": 22.853}, "sites": [["Cs", "4e", 0, 0, 0.1819], ["K", "2a", 0, 0, 0], ["Mg", "4e", 0, 0, 0.4143], ["H", "2b", 0, 0, 0.5], ["H", "4e", 0, 0, 0.3288], ["H", "8g", 0, 0.5, 0.0856]]}}, "notes_on_the_results": {"notes": ["Through its 6 H, Mg shares corners with 5 Mg (Mg–H–Mg 180°). That count leaves out Cs and K.", "No moments survive from a start with parallel spins.", "The band gap is direct, at the zone-boundary point k = (0.5, 0, 0.5). The valence bands are as high at a point near k = (0.46, 0, 0), to within 0.01 eV. Here k is in the reciprocal axes of the conventional cell."]}, "run_times": {"relaxation_and_ground_state": ["The learned potential PET-MAD, first guess at the structure, which DFT may not use (12 atoms): 11 s on 4 vCPUs (Intel Xeon).", "r²SCAN single point, 2 runs (12 atoms): 7 s (49 k-points, spin-polarised) and 8 s (243 k-points) on 4 vCPUs (Intel Xeon).", "r²SCAN relaxation (12 atoms, 49 k-points, 5 steps): 8 s on 4 vCPUs (Intel Xeon).", "r²SCAN single point with band energies, 4 runs (12 atoms, 49 k-points): from 4 s (bands at 4 k-points) to 7 s (bands at 20 k-points) on 4 vCPUs, summing to 22 s.", "Together these used 3.7 vCPU-minutes."]}}